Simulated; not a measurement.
{"formula": "GaNbO4", "space_group": "C2/m", "property": "Seebeck coefficient against doping and temperature", "of": {"carriers": "holes"}, "method": {"name": "Boltzmann equation at a constant relaxation time, on HSE06's bands with spin–orbit coupling, as our own script fitted them to its levels and r²SCAN's", "program": "The DFT code and BoltzTraP2 26.3.1", "known_error": "In our only tests with gaps over 1 eV in r²SCAN, on three oxides and TiCoSb, whose gaps reach 2.2 eV, it fell short of all 14 measured coefficients, typically by a third."}, "notes": ["BoltzTraP2 interpolated the bands from 568 k-points that symmetry leaves distinct, and misses further points near the edges by about 2 meV.", "Each mass is that of one parabolic band with as many holes and the same conductivity or Seebeck coefficient.", "The values without an axis are for grains of all orientations side by side. In so low a symmetry the axes are the conductivity's principal ones, which are found anew at each doping and temperature.", "While one sign of carrier conducts, the coefficient depends on how the relaxation time changes with energy, and not on its length. The second set of values has scattering in proportion to the density of states, which in doped crystals missed measurements by more, nearly always falling short, and sometimes had the wrong sign.", "Doping only moves the Fermi level in the static crystal's bands, which is crude at 10²¹ per cm³. Phonon drag and polarons are left out, and whether the crystal can be so doped or so heated isn't calculated.", "The remaining notes are on the crystal's structure and ground state.", "In a wide-gap oxide of Ti, V, Nb, Ta, Mo or W, the gap in r²SCAN is typically 0 to 15% below the measured edge of absorption, by our tests."], "caution": "Some of these results are doubtful; see the notes after them.", "structure": {"cell": {"a": 12.491, "b": 3.795, "c": 6.622, "beta": 107.9}, "sites": [["Ga", "4i", 0.1976, 0, 0.316], ["Nb", "4i", 0.1035, 0, 0.7323], ["O", "4i", 0.0543, 0, 0.3649], ["O", "4i", 0.1379, 0, 0.0162], ["O", "4i", 0.259, 0, 0.6454], ["O", "4i", 0.3622, 0, 0.2979]], "relaxed_in": "r²SCAN", "starting_structure": "a calculated one from the Materials Project"}, "values": {"net_doping_per_cm3": [1e+18, 1e+19, 1e+20, 1e+21], "seebeck_coefficient_microvolt_per_K": {"300 K": [745, 547, 348, 151], "600 K": [806, 608, 410, 213], "900 K": [844, 646, 447, 250]}, "seebeck_coefficient_with_scattering_by_density_of_states_microvolt_per_K": {"300 K": [738, 540, 341, 141], "600 K": [788, 590, 391, 192], "900 K": [818, 620, 421, 222]}, "seebeck_coefficient_by_axis_microvolt_per_K": {"best conducting": {"300 K": [746, 548, 349, 150], "600 K": [801, 603, 404, 206], "900 K": [834, 636, 438, 240]}, "second": {"300 K": [710, 512, 314, 132], "600 K": [861, 663, 466, 273], "900 K": [900, 702, 504, 305]}, "third": {"300 K": [780, 582, 384, 192], "600 K": [803, 605, 406, 214], "900 K": [869, 671, 473, 282]}}, "conductivity_over_relaxation_time_1e18_per_ohm_m_s": {"300 K": [0.0091, 0.091, 0.91, 8.7], "600 K": [0.0081, 0.081, 0.81, 7.8], "900 K": [0.0072, 0.072, 0.71, 6.9]}, "conductivity_over_relaxation_time_by_axis_1e18_per_ohm_m_s": {"best conducting": {"300 K": [0.024, 0.24, 2.4, 23], "600 K": [0.021, 0.21, 2.1, 20], "900 K": [0.018, 0.18, 1.8, 17]}, "second": {"300 K": [0.0023, 0.023, 0.22, 1.8], "600 K": [0.0021, 0.021, 0.21, 2.2], "900 K": [0.0024, 0.024, 0.24, 2.5]}, "third": {"300 K": [0.0014, 0.014, 0.14, 1.4], "600 K": [0.0015, 0.015, 0.14, 1.4], "900 K": [0.0014, 0.014, 0.13, 1.3]}}, "fermi_level_below_the_valence_band_top_eV": {"300 K": [-0.17, -0.11, -0.05, 0.02], "600 K": [-0.38, -0.27, -0.15, -0.01], "900 K": [-0.61, -0.44, -0.26, -0.07]}, "conductivity_mass_in_electron_masses": {"300 K": [3.1, 3.1, 3.1, 3.2], "600 K": [3.5, 3.5, 3.5, 3.6], "900 K": [3.9, 3.9, 3.9, 4.1]}, "seebeck_mass_in_electron_masses": {"300 K": [7.0, 7.0, 6.9, 6.2], "600 K": [5.6, 5.6, 5.6, 5.4], "900 K": [5.0, 5.0, 5.0, 4.9]}, "highest_power_factor_over_relaxation_time_1e10_W_per_m_K2_s": {"300 K": 20, "600 K": 35, "900 K": 43}, "doping_at_that_power_factor_per_cm3": {"300 K": 8e+20, "600 K": 1e+21, "900 K": 1e+21}, "seebeck_coefficient_at_that_power_factor_microvolt_per_K": {"300 K": 174, "600 K": 213, "900 K": 250}, "gap_of_these_bands_eV": 5.12}, "ground_state": {"method": "r²SCAN", "program": "dft", "energy_above_hull_meV_per_atom": 0, "magnetic_order": "none"}, "notes_on_the_results": {"notes": ["The bands are r²SCAN's, corrected by a fit to HSE06's own levels at 43 k-points. Near the edges the fit misses a point that is left out of it by about 3 meV, on average.", "The bands have a gap of 5.12 eV, against a gap of 4.05 eV in r²SCAN with spin–orbit coupling.", "Within 0.3 eV of their top, the valence bands have maxima at a point near k = (0.01, 0.53, 0.05) (2 valleys), at the zone-boundary point k = (0.5, 0.5, 0) (2 valleys, 0.06 eV lower), at a point near k = (1, 0.43, −0.5) (2 valleys, 0.10 eV lower) and at a point near k = (0.85, 0.46, −0.23) (4 valleys, 0.19 eV lower). Here k is in the reciprocal axes of the conventional cell. Valleys with a barrier of under 15 meV between them count as one.", "The highest power factor is sought among the dopings of 10¹⁷ to 10²¹ per cm³ that give the coefficient the carriers' own sign, and leave the Fermi level within 0.5 eV of the gap. At 600 and 900 K it is still rising at one of those limits."]}, "run_times": {"this_property": ["r²SCAN+SOC single point with band energies, 7 runs (12 atoms, 72 k-points): from 7 s (bands at 13 k-points) to 39 s (bands at 124 k-points) on 16 vCPUs, summing to 2.7 min.", "Gaussian-process model of a hybrid's correction to the bands, 3 runs: 3 to 5 s each on 4 vCPUs (AMD EPYC), summing to 11 s.", "HSE06+SOC single point with band energies, 2 runs (12 atoms, 36 k-points, light settings): 64 s (bands at 18 k-points) and 66 s (bands at 12 k-points) on 16 vCPUs (Intel Xeon).", "BoltzTraP2, band interpolation and Boltzmann transport (12 atoms, 13 bands, 568 irreducible k-points): 11 s on 4 vCPUs (AMD EPYC).", "BoltzTraP2, band interpolation and search for valleys (12 atoms, 13 bands, 568 irreducible k-points): 7 s on 4 vCPUs (AMD EPYC).", "Together these used 80 vCPU-minutes."]}}